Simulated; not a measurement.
{"formula": "Ba5SrCa2", "space_group": "Cmcm", "property": "orbital make-up of the electronic states", "method": {"name": "r²SCAN, with Löwdin's projections of the states", "program": "our DFT code", "known_error": "In our tests on 61 crystals, our DFT code and VASP agreed within 0.05 eV on a centre and 1 point on a share nine times in ten, but another choice of orbitals often changes a share by 10 to 60% of itself, and typically moves a centre by 0.1 eV, or by 0.3 for an early metal's d and 0.7 for a metal's p."}, "notes": ["Our DFT code projects the states on free atoms' orbitals, made orthogonal by Löwdin's method, and our own script averages over energy, so counts and shares are approximate.", "A shell's centre is the mean energy of the middle 80% of its filled states, over all its element's atoms, and its marks are the means around their 10% and 90% points. Its count includes its share of the bonds, so a formally empty shell has one too.", "Energies are from the Fermi level, and states are counted down to −17 eV. A shell may have gaps between its marks, so its centre is a mean and needn't be a level. Weight in a distant band can pull a mark far out, and the centre too.", "Densities of states are of both spins, and are converged to about 5%, except beside narrow peaks and in dips. Those at the Fermi level are averaged over about 0.1 eV, so beside a steep edge they take in its tail.", "The rest of the states lies in shells that aren't named, such as most elements' outer s, or in no orbital, as between the atoms. Most metals' empty p shells aren't projected on, so their neighbours' counts and shares take in part of that weight.", "The empty d shells of Ba, Sr and Ca are projected on for the shares, and not for the counts.", "The d shells of Ba, Sr and Ca are wide enough to take in part of the neighbours' states, so their weight at the Fermi level can be too high.", "These states are calculated without spin–orbit coupling, which would split Ba 5p."], "caution": "The crystal's structure or ground state is in some doubt; see the notes after the results.", "structure": {"cell": {"a": 6.759, "b": 14.714, "c": 19.458}, "sites": [["Ba", "4c", 0, 0.0298, 0.25], ["Ba", "8f", 0, 0.1422, 0.5338], ["Ba", "8f", 0, 0.4376, 0.6011], ["Sr", "4c", 0, 0.7559, 0.25], ["Ca", "8f", 0, 0.2861, 0.1492]], "relaxed_in": "r²SCAN", "starting_structure": "a calculated one from the Alexandria database"}, "values": {"filled_shells": {"Ba 5p": {"electrons_per_atom": 6.0, "centre_eV": -14.7, "lower_mark_eV": -14.9, "upper_mark_eV": -14.5}}, "states_at_the_fermi_level_per_eV_per_atom": 0.92, "mean_states_per_eV_per_atom_in_ranges_from_the_fermi_level": {"−1.5 to 0 eV": 0.99, "−0.3 to 0 eV": 1.19, "0 to 0.3 eV": 1.11, "0 to 1.5 eV": 1.82}, "shares_at_the_fermi_level_percent": {"Ba 5d": 59, "Ca 3d": 12, "Sr 4d": 11, "the rest": 18}, "states_at_the_fermi_level_per_eV_per_atom_of_its_element": {"Ba 5d": 0.87, "Sr 4d": 0.81, "Ca 3d": 0.43}}, "ground_state": {"method": "r²SCAN", "program": "our DFT code", "energy_above_hull_meV_per_atom": 63, "magnetic_order": "antiferromagnetic"}, "notes_on_the_results": {"notes": ["Within 1.5 eV of the Fermi level the density of states, per eV and atom and averaged over about 0.1 eV, is highest (2.40) at +1.15 eV. Within 1.5 eV of the Fermi level it is lowest (0.59) at the lower end of that range.", "The remaining notes are on the crystal's structure and ground state.", "Another structure of this formula, one from Alexandria in space group Pbam, lies 26 meV per atom below the crystal.", "DFT often gives a metal weak moments that the real one lacks, so this one's may not be real.", "In its magnetic order, a distortion strains the crystal by up to 2.4% and shifts atoms by up to 0.04 Å, which is averaged out in the structure that is given."]}, "run_times": {"this_property": ["Our DFT code, r²SCAN single point with density of states, with its SCF unconverged, 2 runs (32 atoms, 45 k-points, 216-point k-mesh for the density of states, spin-polarised): 24 to 28 min each on 16 vCPUs (Intel Xeon).", "Our DFT code, r²SCAN single point with density of states, 2 runs (32 atoms, 45 k-points, 216-point k-mesh for the density of states, spin-polarised): 24 min each on 32 vCPUs (Intel Xeon).", "Together these used 39 vCPU-hours.", "Of these, the runs added for the analysis of the shells (methods run: r²SCAN) used 20 vCPU-hours.", "Of these, the runs added for the analysis of the Fermi level (methods run: r²SCAN) used 19 vCPU-hours.", "A calculation may also rest on runs that weren't added for it."]}}